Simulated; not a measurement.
{"formula": "YN", "space_group": "Fm-3m", "property": "relaxed structure and ground state", "method": {"name": "vdW-DF3-opt2", "program": "VASP 6.6.1", "in_general": "The crystal is relaxed with density functional theory in VASP, a plane-wave PAW code, using vdW-DF3-opt2, a nonlocal van der Waals functional, with spin. DFT starts from a learned potential's guess (PET-MAD or PET-OMat) where that lies near the starting structure, and from the starting structure too where the guess goes far. A few collinear magnetic orders are tried wherever a moment survives, and the relaxation keeps the starting symmetry unless such an order lowers it. All this is at 0 K, for perfectly ordered crystals, without zero-point energy, spin–orbit coupling or a Hubbard U. VASP gives the energies, forces and stresses, and our own optimiser moves the atoms and the cell, with the stress corrected for the finite cutoff."}, "values": {"volume_Å3_per_atom": 14.51, "density_g_per_cm3": 5.89, "formation_energy_eV_per_atom": -1.951, "band_gap_eV": 0.16, "least_direct_gap_eV": 0.54, "magnetic_order": "none"}, "structure": {"cell": {"a": 4.878}, "sites": [["Y", "4a", 0, 0, 0], ["N", "4b", 0.5, 0.5, 0.5]], "relaxed_in": "vdW-DF3-opt2", "starting_structure": "a measured one from the Crystallography Open Database", "before_relaxation": {"space_group": "Fm-3m", "cell": {"a": 4.894}, "sites": [["Y", "4a", 0, 0, 0], ["N", "4b", 0.5, 0.5, 0.5]]}}, "measured": ["Measured at an unlisted temperature: a = 4.894 Å (High Temperatures-High Pressures 22, 453, 1990; COD 1538753). The relaxed volume is 1.0% smaller."], "notes_on_the_results": {"notes": ["Relaxed YN: space group Fm-3m, 2 atoms in the primitive cell, 14.51 Å³ per atom, 5.89 g/cm³", "Neighbours: Y has 6 N at 2.44 Å and 12 Y at 3.45 Å [YN₆ octahedron]. N has 6 Y at 2.44 Å.", "Formation energy: −1.951 eV per atom, from hcp Y (space group P6_3/mmc) and N₂ molecules.", "Magnetism: no moments survive from a start with parallel spins.", "Band gap (vdW-DF3-opt2): 0.16 eV, indirect, from Γ to X. The least direct gap is 0.54 eV, at X."]}, "run_times": {"this_calculation": ["VASP, vdW-DF3-opt2 single point, 3 runs (2 atoms): from 12 s (6×6×6 k-mesh, spin-polarised, light settings) to 14 s (9×9×9 k-mesh) on 16 vCPUs, summing to 40 s.", "The learned potential PET-OMat, finite-difference Hessian to precondition DFT's relaxation (2 atoms): 10 s on 4 vCPUs (AMD EPYC).", "VASP, vdW-DF3-opt2 relaxation (2 atoms, 7×7×7 k-mesh, 3 steps): 18 s on 16 vCPUs (AMD EPYC).", "VASP, vdW-DF3-opt2 single point with band energies (2 atoms, 9×9×9 k-mesh, bands at 151 k-points): 26 s on 16 vCPUs (AMD EPYC).", "Together these used 23 vCPU-minutes."]}}